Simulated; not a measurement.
{"formula": "C14H10O2N2Cl2", "space_group": "P-1", "property": "spin–orbit splittings at the band edges", "method": {"name": "r²SCAN with spin–orbit coupling", "program": "dft", "known_error": "In our tests on 11 semiconductors with no atom heavier than tellurium, r²SCAN's split-off energies were typically 5% under the measured ones (in Carrier and Wei, arXiv:cond-mat/0403409), while its gaps are usually too narrow, and its spin splittings have had only one test against measurement (Sakano et al., arXiv:1205.3005)."}, "notes": ["The bands, and so the gap, were made self-consistent with spin–orbit coupling, with no atom moved.", "The crystal has an inversion, which with time reversal keeps every level twofold, so no band's spins are split.", "Coordinates of k are in the reciprocal axes of the conventional cell."], "caution": "The crystal's structure or ground state is in some doubt; see the notes after the results.", "values": {"r²SCAN_gap_without_the_coupling_eV": 1.96, "r²SCAN_gap_with_the_coupling_eV": 1.96, "valence_top_at": "zone-boundary point k = (0.5, 0.5, 0.5)", "conduction_bottom_at": "zone-boundary point k = (0.5, 0, 0.5)", "valence_spin_splitting_meV": 0, "valence_spin_splitting_coefficient_α_eV_Å": 0, "conduction_spin_splitting_meV": 0, "conduction_spin_splitting_coefficient_α_eV_Å": 0}, "structure": {"cell": {"a": 5.981, "b": 7.032, "c": 7.624, "alpha": 77.76, "beta": 83.51, "gamma": 82.63}, "sites": [["C", "2i", 0.0506, 0.1803, 0.1112], ["C", "2i", 0.0598, 0.6336, 0.2347], ["C", "2i", 0.1114, 0.078, 0.2857], ["C", "2i", 0.161, 0.2847, 0.7948], ["C", "2i", 0.1745, 0.7382, 0.9188], ["C", "2i", 0.2172, 0.1943, 0.9652], ["C", "2i", 0.2256, 0.6438, 0.0921], ["H", "2i", 0.1033, 0.5626, 0.3688], ["H", "2i", 0.2867, 0.0163, 0.3014], ["H", "2i", 0.2721, 0.8267, 0.6734], ["H", "2i", 0.3895, 0.134, 0.989], ["H", "2i", 0.3964, 0.5778, 0.115], ["O", "2i", 0.3409, 0.7509, 0.785], ["N", "2i", 0.04, 0.9453, 0.5778], ["Cl", "2i", 0.3658, 0.2972, 0.6127]], "relaxed_in": "r²SCAN+rVV10", "starting_structure": "a measured one from the Crystallography Open Database"}, "ground_state": {"method": "r²SCAN+rVV10", "program": "dft", "energy_above_hull_meV_per_atom": 334, "magnetic_order": "none"}, "notes_on_the_results": {"notes": ["Without the coupling, neither edge is a threefold level that lies clear of the other bands, so no split-off energy is given.", "The remaining notes are on the crystal's structure and ground state.", "Its volume ends 6% smaller than in the measured structure from which it began. The calculation leaves out thermal and zero-point expansion.", "In our tests on crystals of molecules, so narrow a gap in r²SCAN+rVV10 was typically 25 to 40% narrower than HSE06's, which may itself be too narrow."]}, "run_times": {"this_property": ["r²SCAN single point, 2 runs (30 atoms): 10 s (36 k-points) and 15 s (140 k-points) on 16 vCPUs (Intel Xeon).", "r²SCAN single point with band energies, 2 runs (30 atoms, 36 k-points): 4 s (bands at 29 k-points) and 24 s (bands at 126 k-points) on 16 vCPUs.", "r²SCAN+SOC single point with band energies (30 atoms, 36 k-points, with a search for the band edges over many further k-points): 14 s on 16 vCPUs (AMD EPYC).", "Together these used 18 vCPU-minutes."]}}